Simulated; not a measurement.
{"formula": "Y6Ir2O", "space_group": "P2_1/c", "property": "plasma frequency and Fermi velocity", "method": {"name": "r²SCAN", "program": "The DFT code and BoltzTraP2 26.3.1", "known_error": "In our tests on 28 metals, its plasma frequencies missed the measured ones by 13% in the median and were mostly too high, most of all in the magnets Fe and FeSn, at 1.7 and 2.6 times the measured."}, "notes": ["BoltzTraP2 interpolated the bands from 2680 irreducible k-points. The sums over the Fermi surface are at 300 K, without spin–orbit coupling. The plasma frequency is Drude's, unscreened. All electrons are taken to have one mean free path λ, which isn't calculated. Correlations that make electrons heavier are left out.", "These are the figures of the magnetic order that is given, and can change much with that order."], "caution": "The crystal's structure or ground state is in some doubt; see the notes after the results.", "structure": {"cell": {"a": 6.406, "b": 7.088, "c": 11.202, "beta": 123.46}, "sites": [["Y", "4e", 0.1252, 0.0385, 0.2447], ["Y", "4e", 0.2386, 0.6832, 0.0627], ["Y", "4e", 0.372, 0.172, 0.0596], ["Ir", "4e", 0.2936, 0.104, 0.7548], ["O", "2a", 0, 0, 0]], "relaxed_in": "r²SCAN", "starting_structure": "a calculated one from the Alexandria database"}, "values": {"plasma_frequency_eV": 1.58, "rms_fermi_velocity_1e5_m_per_s": 1.79, "resistivity_times_mean_free_path_1e-16_ohm_m2": 38.2, "lowest_plasma_frequency_eV": 1.5, "highest_plasma_frequency_eV": 1.65, "resistivity_times_mean_free_path_along_best_axis_1e-16_ohm_m2": 34.8, "resistivity_times_mean_free_path_along_worst_axis_1e-16_ohm_m2": 40.8, "spin_polarisation_of_current_percent": -6}, "ground_state": {"method": "r²SCAN", "program": "dft", "energy_above_hull_meV_per_atom": 28, "magnetic_order": "ferromagnetic", "kind_of_order_is_decided_in_this_method": false}, "notes_on_the_results": {"notes": ["The plasma frequency is 1.65 eV at 2° from [10−1], 1.58 along b and 1.50 at 22° from the normal to the bc plane, with a root mean square of 1.58.", "The resistivity times λ is 34.8 × 10⁻¹⁶ Ω m² at 9° from c, 39.6 along b and 40.8 at 9° from the normal to the bc plane, with a harmonic mean of 38.2.", "The mean plasma frequency is 1.08 eV for the majority spin and 1.15 eV for the minority spin, which add in squares. In these sums the two spins have 0.35 and 0.35 states per eV and atom, with root-mean-square velocities of 1.73 and 1.85 × 10⁵ m/s. With one relaxation time, the current's spin polarisation is 6%, in favour of the minority spin.", "The remaining notes are on the crystal's structure and ground state.", "The magnetic order is undecided, since a rougher run with opposed spins, which are slight within the atomic spheres, ended near or below parallel spins and wasn't followed up. DFT often gives a metal weak moments that the real one lacks, so this one's may not be real."]}, "run_times": {"this_property": ["r²SCAN single point with band energies, 15 runs (18 atoms, 240 k-points, spin-polarised): from 91 s (bands at 57 k-points) to 6.0 min (bands at 497 k-points) on 16 vCPUs, summing to 40 min.", "BoltzTraP2, band interpolation and Boltzmann transport, 5 runs (18 atoms, 20 bands): from 3 s (57 irreducible k-points) to 43 s (2,680 irreducible k-points) on 4 vCPUs (AMD EPYC), summing to 62 s.", "Together these used 11 vCPU-hours."]}}